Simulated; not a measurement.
{"material": "amorphous Hf₇₂Ta₂₈ oxide", "family": "amorphous high-κ oxides", "design": {"base": "Hf", "second": "Ta", "second_percent": 28, "third": null, "third_percent": 0, "fourth": null, "fourth_percent": 0, "nitrogen": 0}, "nominal_atomic_percent": {"Hf": 22.93, "O": 68.15, "Ta": 8.92}, "method": "One cell of this glass, which learned potentials quenched from the melt and DFT then relaxed. One cell's values scatter about the glass's. Springs kept the hot anions from pairing. So fast a quench leaves more disorder than a real glass has, and the composition may really crystallise or unmix. VASP then calculated the cells in r²SCAN+rVV10 at one k-point, without spin. A cell counts as relaxed if no force is over 0.15 eV/Å. A learned potential proposes how the ions follow a strain or a field, and directions in which it slides are pinned. That can leave one cell's modulus a fifth too high. The moduli are Voigt's averages, an upper bound. Neighbours are counted within 1.32 times the cation's usual distance to its three nearest anions, and their means are over the cations. The mean bond length averages each kind of bond's median. The formation energy is from the elements' crystals and molecules, whose runs had their own cutoff and k-meshes, with no correction. The electrons' responses are plain r²SCAN's. The spectrum is of independent electrons on a finer mesh, with the empty bands raised by HSE06's shift. Tauc's line is fitted where α is 30,000 to 200,000 per cm, and no gap is given where it ends well below the cells' lowest transitions. The index is at 633 nm, from ε∞ in a finite field, with that spectrum's dispersion.", "check_against_measurements": {"summary": "Against measurements on dense films and bulk glasses of oxides and oxynitrides, this method's mean error, and its root-mean-square error in a change, were: density 1% low and 5% (45 cases); Young's modulus 18% low and 21% (29 cases); index 1% high and 3% (34 cases); dielectric constant κ 3% low and 37% (76 cases); Tauc gap 13% low and 23% (31 cases, and 1 with no value). Over amorphous materials of all sorts, they were 1% high and 2% for 50 bond lengths, and 1% high and 13% for 53 coordination numbers. No formation energy or thermal conductivity was compared.", "properties": {"density": {"bar": "met", "least_change_taken_as_resolved": "12%"}, "Young's modulus": {"bar": "missed, with an error in a change of 21% (23% among films), against a bar of 11% and 64% for predicting no change", "least_change_taken_as_resolved": "26%"}, "refractive index": {"bar": "missed, with an error in a change of 4.1% among films, against a bar of 3.5% and 19% for predicting no change", "least_change_taken_as_resolved": "7%"}, "dielectric constant κ": {"bar": "missed, with an error in a change of 37% (45% among films), against a bar of 15% and 90% for predicting no change", "least_change_taken_as_resolved": "57%"}, "Tauc gap": {"bar": "missed, with an error in a change of 23%, against a bar of 9% and 39% for predicting no change", "least_change_taken_as_resolved": "26%"}, "mean bond length": {"bar": "missed, with an error in a change of 2.7% among films, against a bar of 2% and 22% for predicting no change", "least_change_taken_as_resolved": "4%"}, "mean coordination number": {"bar": "missed, with an error in a change of 13% (15% among films), against a bar of 10% and 69% for predicting no change", "least_change_taken_as_resolved": "17%"}}}, "atoms_in_the_cell": {"Hf": 23, "O": 71, "Ta": 10}, "density_g_per_cm3": 8.723, "mean_coordination": 6.091, "mean_bond_length_angstrom": 2.057, "formation_energy_ev_per_atom": -3.475, "static_dielectric_constant": 17.745, "refractive_index": 2.084, "tauc_gap_ev": 5.02, "electronic_dielectric_constant": 4.201, "hse06_gap_between_levels_at_gamma_ev": 4.596, "failures": ["It gave no elastic constants. They came out unstable, which this method's noise can cause."], "structure_from_the_learned_potential": {"cubic_cell_side_angstrom": 11.047, "positions_angstrom": {"Hf": [[0.778, 4.69, 4.664], [6.886, 3.762, 2.659], [10.361, 10.594, 6.099], [5.376, 0.15, 0.692], [1.657, 6.797, 9.565], [2.234, 1.15, 5.416], [1.14, 3.381, 7.604], [8.504, 1.593, 0.679], [2.145, 8.696, 6.105], [7.325, 0.668, 8.365], [6.004, 1.719, 5.016], [10.813, 1.272, 9.837], [4.524, 5.994, 1.089], [5.126, 9.86, 4.266], [9.579, 1.976, 4.588], [9.296, 4.298, 9.432], [7.186, 8.575, 0.549], [0.324, 0.484, 2.26], [3.132, 3.378, 2.935], [10.676, 6.886, 6.892], [10.704, 4.04, 1.619], [8.352, 10.153, 3.101], [5.813, 3.16, 10.489]], "O": [[1.507, 2.504, 9.709], [8.758, 8.182, 4.198], [2.607, 1.895, 7.384], [4.218, 5.404, 3.029], [7.712, 3.142, 10.0], [8.983, 8.054, 1.569], [5.659, 4.801, 9.172], [6.4, 1.97, 1.228], [6.0, 4.49, 0.989], [7.702, 2.727, 4.387], [8.07, 4.985, 7.929], [10.08, 2.859, 10.956], [7.52, 10.626, 1.123], [10.617, 6.399, 4.702], [1.499, 4.614, 2.795], [6.153, 7.512, 8.34], [1.049, 2.839, 5.615], [5.55, 9.49, 10.641], [3.954, 2.826, 9.568], [3.994, 10.733, 8.476], [6.516, 0.238, 3.781], [3.962, 8.567, 7.008], [3.613, 0.695, 11.019], [6.089, 7.028, 0.703], [3.172, 8.208, 9.598], [1.257, 8.013, 3.127], [5.051, 7.494, 4.415], [9.026, 7.696, 7.497], [3.067, 9.392, 4.347], [7.175, 6.831, 6.085], [6.679, 9.213, 5.519], [10.344, 9.663, 2.876], [2.093, 4.857, 8.644], [7.156, 5.651, 3.441], [4.387, 0.45, 5.331], [9.202, 5.299, 0.128], [9.248, 1.034, 2.632], [0.287, 4.993, 6.684], [0.333, 0.638, 4.377], [2.96, 4.218, 4.884], [0.957, 4.746, 0.095], [3.457, 7.68, 1.476], [6.086, 1.095, 9.917], [8.482, 8.01, 10.183], [10.541, 6.245, 1.955], [6.414, 9.918, 8.222], [10.344, 0.367, 0.497], [10.551, 6.165, 9.131], [2.428, 6.735, 5.302], [8.621, 3.358, 1.808], [1.5, 10.593, 6.422], [8.881, 10.961, 4.833], [3.591, 3.714, 0.976], [10.322, 3.701, 3.78], [8.87, 0.829, 9.606], [1.345, 7.6, 7.731], [5.181, 3.019, 3.667], [3.324, 5.832, 10.522], [0.554, 7.776, 10.908], [6.696, 8.775, 2.874], [10.004, 1.455, 6.482], [4.442, 10.184, 2.316], [8.695, 10.217, 7.342], [5.118, 5.231, 6.32], [0.778, 2.354, 1.797], [1.73, 10.303, 1.524], [1.303, 0.092, 9.274], [0.046, 8.625, 5.799], [10.449, 2.979, 8.457], [6.671, 1.763, 6.893], [2.72, 1.577, 3.531]], "Ta": [[10.453, 7.682, 3.194], [3.994, 5.848, 4.892], [7.484, 8.684, 7.157], [2.535, 4.021, 10.432], [6.363, 5.675, 7.736], [2.946, 1.029, 9.25], [9.863, 7.064, 0.038], [7.03, 7.306, 4.238], [2.716, 9.055, 2.414], [4.596, 8.976, 8.758]]}}, "structure_relaxed_by_dft": {"cubic_cell_side_angstrom": 11.031, "positions_angstrom": {"Hf": [[0.786, 4.7, 4.653], [6.87, 3.749, 2.65], [10.356, 10.58, 6.077], [5.374, 0.153, 0.698], [1.659, 6.776, 9.56], [2.23, 1.146, 5.4], [1.125, 3.368, 7.576], [8.5, 1.596, 0.673], [2.147, 8.672, 6.109], [7.334, 0.668, 8.347], [5.982, 1.724, 5.008], [10.806, 1.257, 9.828], [4.517, 5.973, 1.085], [5.104, 9.845, 4.259], [9.562, 1.998, 4.599], [9.289, 4.286, 9.428], [7.18, 8.565, 0.575], [0.339, 0.503, 2.273], [3.116, 3.364, 2.918], [10.648, 6.868, 6.882], [10.675, 4.053, 1.614], [8.338, 10.166, 3.109], [5.804, 3.148, 10.469]], "O": [[1.508, 2.492, 9.696], [8.743, 8.194, 4.209], [2.606, 1.896, 7.359], [4.207, 5.386, 3.024], [7.71, 3.125, 9.992], [8.982, 8.049, 1.59], [5.67, 4.788, 9.159], [6.388, 1.97, 1.234], [5.995, 4.482, 0.979], [7.677, 2.726, 4.38], [8.08, 4.956, 7.9], [10.069, 2.862, 10.936], [7.514, 10.619, 1.131], [10.586, 6.396, 4.701], [1.497, 4.615, 2.781], [6.136, 7.492, 8.334], [1.026, 2.831, 5.584], [5.55, 9.474, 10.629], [3.952, 2.83, 9.532], [4.009, 10.715, 8.462], [6.501, 0.24, 3.781], [3.963, 8.553, 6.994], [3.617, 0.718, 11.01], [6.084, 7.013, 0.705], [3.173, 8.186, 9.586], [1.248, 7.995, 3.118], [5.036, 7.481, 4.407], [9.006, 7.678, 7.511], [3.052, 9.372, 4.336], [7.166, 6.825, 6.079], [6.664, 9.2, 5.501], [10.334, 9.671, 2.893], [2.077, 4.84, 8.624], [7.14, 5.641, 3.427], [4.366, 0.458, 5.319], [9.171, 5.286, 0.136], [9.251, 1.05, 2.646], [0.286, 4.98, 6.672], [0.326, 0.635, 4.385], [2.949, 4.191, 4.875], [0.946, 4.776, 0.081], [3.451, 7.652, 1.464], [6.094, 1.087, 9.908], [8.473, 8.014, 10.181], [10.519, 6.233, 1.95], [6.417, 9.906, 8.217], [10.337, 0.381, 0.514], [10.533, 6.144, 9.123], [2.399, 6.714, 5.282], [8.609, 3.354, 1.807], [1.508, 10.573, 6.408], [8.858, 10.979, 4.839], [3.59, 3.714, 0.969], [10.303, 3.714, 3.768], [8.86, 0.825, 9.607], [1.345, 7.566, 7.719], [5.153, 3.005, 3.65], [3.336, 5.81, 10.483], [0.561, 7.77, 10.895], [6.689, 8.768, 2.865], [10.002, 1.455, 6.498], [4.435, 10.153, 2.309], [8.683, 10.213, 7.325], [5.111, 5.206, 6.307], [0.787, 2.371, 1.771], [1.72, 10.291, 1.516], [1.315, 0.077, 9.26], [0.04, 8.608, 5.805], [10.436, 2.964, 8.455], [6.652, 1.769, 6.888], [2.684, 1.55, 3.497]], "Ta": [[10.421, 7.684, 3.192], [3.98, 5.83, 4.883], [7.474, 8.674, 7.146], [2.522, 4.011, 10.412], [6.37, 5.654, 7.712], [2.958, 1.031, 9.224], [9.858, 7.047, 0.034], [7.016, 7.303, 4.226], [2.705, 9.033, 2.401], [4.609, 8.951, 8.758]]}}, "run_times": ["melt and quench on the learned potential PET-MAD-S 1.6 (with VASP's single points, to correct its pressure), 3 runs (97 atoms): 5,925 to 6,952 s each on 4 vCPUs (AMD EPYC).", "r²SCAN+rVV10 relaxation in VASP, 6 runs (97 to 104 atoms): 381 to 1,076 s each on 16 vCPUs (AMD EPYC).", "r²SCAN response to a field in VASP, 4 runs (97 to 104 atoms): 1,697 to 2,866 s each on 16 vCPUs (AMD EPYC, Intel Xeon).", "r²SCAN+rVV10 force constants in VASP, 4 runs (97 to 104 atoms): 617 to 959 s each on 16 vCPUs (AMD EPYC).", "r²SCAN+rVV10 elastic constants in VASP, 5 runs (97 to 104 atoms): 757 to 1,112 s each on 16 vCPUs (AMD EPYC, Intel Xeon).", "HSE06 levels in VASP, 4 runs (97 to 104 atoms): 147 to 296 s each on 16 vCPUs (AMD EPYC, Intel Xeon).", "r²SCAN optical spectrum in VASP, 4 runs (97 to 104 atoms): 564 to 1,309 s each on 16 vCPUs (AMD EPYC, Intel Xeon).", "melt and quench on the learned potential PET-MAD-S 1.6, 3 runs (104 atoms): 3,998 to 4,305 s each on 4 vCPUs (Intel Xeon).", "r²SCAN+rVV10 elastic constants in VASP, with no result: 969 s on 16 vCPUs (Intel Xeon)."]}